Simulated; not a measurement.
{"material": "amorphous SiO₂/largely crystalline HfO₂ with an oxide layer of 75% Al and 25% Zr", "family": "dipole layers between amorphous silica and largely crystalline hafnia", "design": {"dopant": "Al", "codopant": "Zr", "share": 25}, "added_cations_1e14_per_cm2": {"Al": 5.44, "Zr": 1.81}, "method": "Learned potentials made this structure. NEP89 quenched the two films, and PET-MAD relaxed them, and then, with every mass set to 25 u, melted the middle of the stack at 5000 K, held it at 3200 K for 4.5 ps, cooled it to 1400 K in 9 ps and then to 100 K, and relaxed it. r²SCAN at 500 eV (PAW, Γ point, dipole correction) then relaxed it for up to 12 steps, towards 0.12 eV/Å. Atoms tagged 0 stayed where the potentials put them, and those tagged 2 moved as one body. The undoped stacks' and crystalline oxides' values were calculated beforehand in the DFT code, with the same PAW files. A threshold shift is the vacuum step of a blank, which is the same stack with a layer of HfO₂, less this stack's.", "check_against_measurements": "This method missed its check: for six elements, differences between mean shifts were 0.32 V off, where 0.25 was allowed and predicting no change gives 0.44. That supports a large change's direction, and not its size. The other quantities are unchecked. Measured with Al alone, in other stacks: +40 mV for each 10¹⁴/cm² (Suarez-Segovia et al., IEEE Electron Device Letters), and +0.12 V for 0.56 nm of its oxide (Zheng et al., IEEE Transactions on Electron Devices, 2022). No measured shift was compared for Zr.", "limits": "There is no silicon channel, gate metal or fixed charge, and the layer was put at the interface by hand. The potentials have no explicit long-range electrostatics. PET-MAD's energies favour large dipoles more than r²SCAN's do, so it probably exaggerates differences between layers. The slab's free faces can set its gap. The melt's height is fixed by an assumed volume for each oxide, which the added thickness mostly repeats.", "note": "This is one small glass. Its step scatters from glass to glass by 0.6 to 1.2 V, depending on the layer, so only the mean of many is a prediction. A state's shares are as the DFT code divides it among the atoms, and another division would give other shares.", "zero_of_the_shifts": "The blank only adds HfO₂ to HfO₂, which should shift nothing, yet its vacuum step lies 0.26 ± 0.05 V from that of the stack with no layer, for an unknown cause. So the zero of these shifts is unsure by about that much, and those from the blank were mostly more negative than the measured ones.", "threshold_shift_of_all_cells_V": {"mean": 0.137, "standard_error": 0.077, "cells": 126, "mean_from_the_stack_with_no_layer": 0.397}, "r2SCAN": {"vacuum_step_hafnia_less_silica_eV": -1.753, "slab_gap_eV": 4.255, "highest_filled_state_shares": {"O": 0.96, "Si": 0.03, "Hf": 0.0, "Al": 0.01, "Zr": 0.0}, "lowest_empty_state_shares": {"O": 0.4, "Si": 0.0, "Hf": 0.6, "Al": 0.0, "Zr": 0.0}, "threshold_shift_V": -0.102, "largest_force_left_eV_per_angstrom": 0.462, "dopants": {"Al": {"effective_coordination_number": 4.22, "oxygen_bond_angstrom": 1.795, "share_of_its_oxygens_on_Si": 0.62, "share_of_its_oxygens_on_Hf": 0.48}, "Zr": {"effective_coordination_number": 4.77, "oxygen_bond_angstrom": 2.075, "share_of_its_oxygens_on_Si": 0.3, "share_of_its_oxygens_on_Hf": 0.5}}, "Si_O_Si_bridges": 38, "oxygens_on_one_Si": 20, "O_O_bonds": 0}, "structure_from_the_learned_potentials": {"cell_angstrom": [10.5, 10.5, 28.0], "elements": "O O O O O O O O O O Si O O Si O Si O Si Si Si O O Si O Si Si O O O O O O O O O Si Si Si Si O O O O Si Si Si Si O O O O O O Si O Si Si Si O Si Si O O O Si O O O O O O O Hf O O Hf O O O Hf Hf O Hf O Hf Hf Hf Hf O Hf O O Hf O O O Hf Hf Hf O O O O O O O O O O O O Hf Hf O Hf Hf O O O Hf O O Hf O O O O O Hf O O O O O O Hf O O Hf O O O O Hf O Al O Al O O Al O O O O O Zr O Al Al O O O Al Zr", "tags": "000000101001100110010111001110000001011111110011010100101011101010111111111211222211112211212122112222211112221211221211111121212122122122112222111111111111111111111", "positions_angstrom": [[5.554, 1.892, 5.995], [6.562, 4.452, 5.487], [10.26, 9.547, 7.432], [0.335, 1.472, 8.551], [4.855, 10.169, 7.359], [3.696, 0.195, 5.019], [1.414, 5.203, 9.796], [0.95, 10.071, 5.105], [1.189, 8.809, 12.294], [6.982, 8.707, 7.46], [5.445, 3.518, 6.289], [7.838, 2.426, 15.141], [0.806, 9.82, 9.868], [2.313, 3.588, 5.923], [0.058, 5.784, 7.698], [4.945, 6.732, 9.701], [7.575, 3.579, 9.64], [0.138, 5.9, 6.083], [1.889, 1.726, 8.155], [4.292, 0.063, 14.789], [4.656, 7.613, 8.264], [2.395, 7.664, 10.238], [7.916, 8.477, 12.958], [7.65, 4.832, 11.998], [2.177, 0.62, 5.479], [10.296, 10.442, 8.761], [5.401, 10.497, 13.614], [1.473, 1.239, 11.919], [5.457, 3.818, 15.661], [8.821, 9.131, 5.402], [3.919, 3.954, 5.831], [5.776, 3.847, 7.879], [0.394, 7.495, 5.734], [2.238, 0.575, 7.087], [6.264, 9.827, 5.219], [5.015, 7.377, 12.603], [7.304, 8.705, 5.847], [2.836, 1.45, 11.076], [0.043, 5.898, 9.333], [8.964, 7.261, 12.925], [8.776, 10.475, 9.344], [6.314, 5.884, 9.623], [5.08, 7.679, 11.002], [2.45, 6.058, 10.676], [7.601, 5.665, 5.929], [6.919, 4.729, 8.683], [7.512, 10.226, 10.323], [3.737, 8.039, 13.301], [7.612, 5.646, 7.551], [3.857, 5.595, 10.043], [9.173, 5.46, 5.482], [6.928, 1.081, 10.959], [2.057, 3.175, 7.47], [10.387, 9.056, 5.89], [10.403, 7.403, 10.009], [5.102, 0.3, 5.875], [8.551, 3.95, 10.894], [5.566, 8.991, 8.225], [6.009, 2.864, 13.328], [1.037, 8.436, 10.632], [6.201, 2.515, 14.936], [7.103, 7.134, 5.392], [4.21, 9.416, 15.938], [1.957, 2.213, 5.056], [9.789, 9.808, 14.946], [1.336, 4.87, 5.573], [6.201, 9.553, 9.607], [10.319, 0.558, 14.025], [3.798, 0.129, 11.223], [9.428, 5.056, 10.116], [2.726, 1.742, 9.494], [8.021, 9.314, 11.584], [5.284, 1.164, 12.022], [2.035, 6.075, 12.226], [8.352, 6.982, 19.265], [1.346, 7.21, 21.449], [10.133, 7.184, 17.317], [7.13, 5.382, 14.356], [8.346, 5.844, 22.925], [10.096, 4.545, 22.554], [4.848, 1.961, 21.452], [4.848, 5.842, 22.921], [10.191, 5.623, 18.847], [8.37, 1.671, 19.298], [4.68, 2.945, 17.445], [8.356, 8.336, 17.653], [6.594, 9.794, 22.551], [6.599, 4.548, 22.552], [0.812, 2.858, 15.105], [6.53, 0.406, 18.818], [6.595, 8.321, 21.159], [9.575, 9.734, 16.595], [1.345, 1.959, 21.453], [1.337, 6.904, 19.371], [1.345, 8.65, 22.974], [8.344, 0.592, 22.928], [5.032, 8.218, 17.305], [10.148, 0.437, 18.785], [10.094, 9.796, 22.552], [3.097, 3.071, 21.168], [10.096, 3.071, 21.166], [8.343, 8.651, 22.971], [4.85, 3.401, 22.978], [8.389, 9.32, 14.306], [1.294, 1.521, 19.405], [4.951, 6.986, 19.174], [2.968, 4.554, 16.792], [4.843, 0.592, 22.924], [10.096, 8.321, 21.162], [3.096, 8.322, 21.162], [1.418, 4.431, 18.854], [8.346, 7.209, 21.447], [2.992, 5.701, 18.859], [1.431, 9.755, 18.066], [4.845, 7.21, 21.447], [3.097, 4.545, 22.554], [9.984, 4.375, 17.205], [1.347, 5.84, 22.922], [5.038, 1.451, 15.521], [6.685, 5.647, 18.879], [2.946, 7.203, 17.345], [4.828, 4.483, 18.718], [1.207, 8.204, 16.688], [8.496, 9.694, 19.071], [8.347, 3.402, 22.978], [6.559, 2.007, 17.565], [10.093, 5.792, 20.966], [7.133, 4.604, 17.192], [8.346, 1.959, 21.454], [4.766, 1.698, 19.275], [1.345, 3.399, 22.981], [3.088, 0.543, 20.967], [6.824, 7.001, 17.175], [3.096, 5.794, 20.968], [10.092, 0.543, 20.969], [3.009, 0.472, 18.851], [4.846, 8.65, 22.975], [6.593, 0.544, 20.968], [8.406, 3.088, 17.732], [6.684, 9.501, 17.318], [1.343, 0.591, 22.926], [6.598, 5.794, 20.964], [6.599, 3.072, 21.164], [3.094, 9.797, 22.552], [1.938, 6.84, 15.023], [8.57, 5.677, 13.363], [4.876, 6.502, 15.853], [2.096, 7.446, 13.312], [8.423, 4.412, 19.273], [4.618, 9.719, 18.715], [3.216, 6.05, 15.876], [2.802, 0.286, 14.231], [3.87, 2.555, 11.705], [0.664, 8.919, 14.881], [6.42, 7.934, 13.233], [2.945, 1.898, 17.381], [9.668, 2.726, 13.883], [9.253, 2.856, 11.848], [6.169, 4.621, 12.983], [6.325, 5.494, 15.883], [9.751, 4.619, 13.956], [10.074, 1.833, 17.378], [4.938, 5.758, 12.786], [1.421, 0.036, 13.179], [1.183, 3.18, 16.947]]}, "structure_after_r2SCAN": {"cell_angstrom": [10.5, 10.5, 28.0], "elements": "O O O O O O O O O O Si O O Si O Si O Si Si Si O O Si O Si Si O O O O O O O O O Si Si Si Si O O O O Si Si Si Si O O O O O O Si O Si Si Si O Si Si O O O Si O O O O O O O Hf O O Hf O O O Hf Hf O Hf O Hf Hf Hf Hf O Hf O O Hf O O O Hf Hf Hf O O O O O O O O O O O O Hf Hf O Hf Hf O O O Hf O O Hf O O O O O Hf O O O O O O Hf O O Hf O O O O Hf O Al O Al O O Al O O O O O Zr O Al Al O O O Al Zr", "tags": "000000101001100110010111001110000001011111110011010100101011101010111111111211222211112211212122112222211112221211221211111121212122122122112222111111111111111111111", "positions_angstrom": [[5.554, 1.892, 5.995], [6.562, 4.452, 5.487], [10.26, 9.547, 7.432], [0.335, 1.472, 8.551], [4.855, 10.169, 7.359], [3.696, 0.195, 5.019], [1.455, 5.182, 9.767], [0.95, 10.071, 5.105], [1.415, 8.835, 12.144], [6.982, 8.707, 7.46], [5.445, 3.518, 6.289], [8.177, 2.216, 15.002], [0.834, 9.84, 9.85], [2.313, 3.588, 5.923], [0.058, 5.784, 7.698], [4.98, 6.72, 9.693], [7.638, 3.5, 9.457], [0.138, 5.9, 6.083], [1.889, 1.726, 8.155], [4.552, -0.125, 14.688], [4.656, 7.613, 8.264], [2.458, 7.645, 10.057], [8.065, 8.276, 12.826], [7.778, 4.549, 11.827], [2.177, 0.62, 5.479], [10.296, 10.442, 8.761], [5.52, 10.295, 13.377], [1.504, 1.673, 12.082], [5.791, 3.602, 15.462], [8.821, 9.131, 5.402], [3.919, 3.954, 5.831], [5.776, 3.847, 7.879], [0.394, 7.495, 5.734], [2.238, 0.575, 7.087], [6.264, 9.827, 5.219], [5.133, 7.233, 12.621], [7.304, 8.705, 5.847], [2.83, 1.736, 11.102], [0.082, 5.884, 9.313], [9.06, 7.033, 12.626], [8.774, 10.447, 9.324], [6.36, 5.873, 9.657], [5.1, 7.626, 11.031], [2.5, 6.071, 10.601], [7.601, 5.665, 5.929], [6.919, 4.729, 8.683], [7.527, 10.161, 10.301], [3.859, 7.884, 13.354], [7.612, 5.646, 7.551], [3.903, 5.563, 9.998], [9.173, 5.46, 5.482], [6.923, 1.036, 10.893], [2.057, 3.175, 7.47], [10.387, 9.056, 5.89], [10.464, 7.386, 9.997], [5.102, 0.3, 5.875], [8.673, 3.764, 10.675], [5.566, 8.991, 8.225], [6.216, 2.643, 13.188], [1.131, 8.423, 10.544], [6.574, 2.297, 14.782], [7.103, 7.134, 5.392], [4.495, 9.232, 15.827], [1.957, 2.213, 5.056], [10.21, 9.501, 14.661], [1.336, 4.87, 5.573], [6.164, 9.534, 9.628], [10.776, 0.284, 13.842], [3.405, 0.241, 11.585], [9.478, 4.998, 10.044], [2.729, 1.738, 9.506], [8.05, 9.228, 11.521], [5.325, 1.128, 11.974], [2.102, 6.127, 12.145], [8.707, 6.695, 18.984], [1.723, 6.905, 21.142], [10.448, 6.845, 17.056], [7.439, 5.172, 14.14], [8.723, 5.54, 22.618], [10.473, 4.24, 22.247], [5.225, 1.656, 21.145], [5.225, 5.537, 22.614], [10.533, 5.285, 18.54], [8.777, 1.385, 18.951], [5.014, 2.678, 17.212], [8.726, 8.053, 17.38], [6.971, 9.489, 22.244], [6.976, 4.244, 22.245], [1.331, 2.766, 14.772], [6.913, 0.138, 18.524], [6.972, 8.017, 20.852], [10.056, 9.387, 16.325], [1.722, 1.655, 21.147], [1.69, 6.622, 19.039], [1.722, 8.345, 22.668], [8.721, 0.287, 22.622], [5.395, 7.946, 17.095], [10.538, 0.159, 18.464], [10.471, 9.491, 22.245], [3.474, 2.766, 20.861], [10.473, 2.767, 20.859], [8.72, 8.346, 22.664], [5.226, 3.097, 22.672], [8.746, 9.07, 14.112], [1.67, 1.232, 19.102], [5.333, 6.712, 18.904], [3.379, 4.276, 16.581], [5.22, 0.287, 22.617], [10.473, 8.016, 20.855], [3.473, 8.018, 20.855], [1.775, 4.133, 18.566], [8.722, 6.905, 21.14], [3.363, 5.401, 18.576], [1.816, 9.449, 17.819], [5.222, 6.905, 21.141], [3.474, 4.24, 22.247], [10.367, 4.078, 16.876], [1.724, 5.536, 22.616], [5.409, 1.212, 15.346], [7.081, 5.334, 18.597], [3.334, 6.928, 17.123], [5.222, 4.211, 18.488], [1.544, 7.846, 16.514], [8.892, 9.407, 18.78], [8.724, 3.098, 22.672], [6.908, 1.766, 17.326], [10.47, 5.488, 20.66], [7.548, 4.36, 16.897], [8.723, 1.654, 21.147], [5.122, 1.417, 18.99], [1.722, 3.094, 22.675], [3.465, 0.239, 20.661], [7.181, 6.737, 16.907], [3.473, 5.49, 20.661], [10.469, 0.238, 20.662], [3.379, 0.162, 18.548], [5.222, 8.345, 22.668], [6.97, 0.239, 20.661], [8.781, 2.77, 17.318], [7.058, 9.235, 17.044], [1.72, 0.286, 22.619], [6.975, 5.489, 20.658], [6.976, 2.767, 20.858], [3.471, 9.492, 22.246], [2.19, 6.455, 14.94], [8.823, 5.413, 13.075], [5.222, 6.268, 15.617], [2.148, 7.4, 13.361], [8.803, 4.095, 18.949], [5.025, 9.439, 18.509], [3.584, 5.765, 15.645], [3.04, 0.213, 14.25], [4.061, 2.676, 11.553], [0.98, 8.431, 14.574], [6.568, 7.786, 13.211], [3.304, 1.606, 17.102], [10.411, 2.488, 13.321], [9.471, 2.618, 11.44], [6.355, 4.439, 12.873], [6.677, 5.282, 15.675], [10.084, 4.363, 13.498], [10.482, 1.523, 17.013], [5.118, 5.599, 12.74], [1.96, 0.002, 12.864], [1.567, 2.896, 16.655]]}, "run_times": ["melt and quench of 2 cells with the learned potential PET-MAD, 64 runs (165 atoms): 2,112 to 6,407 s each on 4 vCPUs (AMD EPYC, Intel Xeon).", "r²SCAN relaxation, 128 runs (165 atoms): 99 to 1,020 s each on 16 vCPUs (AMD EPYC, Intel Xeon).", "HSE06 single point, 3 runs (165 atoms): 383 to 416 s each on 16 vCPUs (AMD EPYC)."]}